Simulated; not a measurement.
{"formula": "BaNb2V2O11", "space_group": "R-3m", "property": "band gap", "method": {"name": "HSE06, without phonons or spin–orbit coupling, but for the values that name the coupling", "program": "dft", "known_error": "In our tests on 25 oxides of early transition metals to which it gave 2 to 4 eV, HSE06 missed the measured gap, mostly an edge of absorption, by 0.4 eV on average, and was usually too wide."}, "notes": ["Coordinates of k are in the reciprocal axes of the conventional cell."], "values": {"band_gap_eV": 3.58, "gap_type": "direct", "valence_top_at": "Γ", "conduction_bottom_at": "Γ", "least_direct_gap_eV": 3.58, "band_gap_with_spin_orbit_eV": 3.54}, "structure": {"cell": {"a": 5.556, "c": 28.254}, "sites": [["Ba", "3a", 0, 0, 0], ["Nb", "6c", 0, 0, 0.1306], ["V", "6c", 0, 0, 0.3982], ["O", "6c", 0, 0, 0.3401], ["O", "9d", 0.5, 0, 0.5], ["O", "18h", 0.1616, 0.8384, 0.0831]], "relaxed_in": "r²SCAN", "starting_structure": "a calculated one from the Materials Project"}, "ground_state": {"method": "r²SCAN", "program": "dft", "energy_above_hull_meV_per_atom": 0, "band_gap_eV": 2.62, "magnetic_order": "none"}, "notes_on_the_results": {"notes": ["The valence bands are as high at the zone-boundary point k = (0, 0, 1.5), to within 0.01 eV.", "The gap with spin–orbit coupling is HSE06's, less the 0.04 eV that the coupling takes from the gap in r²SCAN on this structure."]}, "run_times": {"this_property": ["HSE06 single point (16 atoms, 32 k-points): 14 s on 16 vCPUs (AMD EPYC).", "r²SCAN+SOC single point with band energies (16 atoms, 32 k-points, with a search for the band edges): 2.1 min on 16 vCPUs (Intel Xeon).", "Together these used 38 vCPU-minutes.", "Of these, the runs added for a study of the band edges with spin–orbit coupling used 34 vCPU-minutes."]}}